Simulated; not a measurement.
{"formula": "Cu13P2", "space_group": "P-1", "property": "electric field gradients and quadrupole couplings", "method": {"name": "r²SCAN", "program": "dft", "known_error": "In our tests on 74 crystals, 83 quadrupole couplings of various elements lay typically 10% from the measured ones, and within 25% four times in five, though small ones can be far off."}, "notes": ["The gradients are for atoms at rest. Vzz is the tensor's principal value of largest size. A coupling is the size of eQVzz/h, for the isotope's tabulated quadrupole moment Q (Stone, IAEA, INDC(NDS)-0833, 2021). A site's number counts its element's sites in the structure's order."], "caution": "Some of these results are doubtful; see the notes after them.", "structure": {"cell": {"a": 4.859, "b": 6.136, "c": 6.656, "alpha": 66.02, "beta": 86.76, "gamma": 80.21}, "sites": [["Cu", "1a", 0, 0, 0], ["Cu", "2i", 0.0425, 0.5062, 0.6972], ["Cu", "2i", 0.2472, 0.9907, 0.6179], ["Cu", "2i", 0.2617, 0.6114, 0.9677], ["Cu", "2i", 0.2568, 0.1776, 0.1967], ["Cu", "2i", 0.4466, 0.1942, 0.8476], ["Cu", "2i", 0.4641, 0.3832, 0.3866], ["P", "2i", 0.1699, 0.7789, 0.3593]], "relaxed_in": "r²SCAN", "starting_structure": "a calculated one from the Alexandria database"}, "values": {"sites": {"Cu1": {"Vzz_1e21_V_per_m2": 2.79, "asymmetry": 0.74, "Vzz_axis": "at 17° to its shortest bond (to P)", "isotope": "63Cu", "quadrupole_coupling_size_MHz": 14.8, "highest_NQR_line_MHz": 8.07}, "Cu2": {"Vzz_1e21_V_per_m2": 2.01, "asymmetry": 0.68, "Vzz_axis": "at 37° to its shortest bond (to P)", "isotope": "63Cu", "quadrupole_coupling_size_MHz": 10.7, "highest_NQR_line_MHz": 5.75}, "Cu3": {"Vzz_1e21_V_per_m2": -1.11, "asymmetry": 0.87, "Vzz_axis": "at 76° to its shortest bond (to P)", "isotope": "63Cu", "quadrupole_coupling_size_MHz": 5.9, "highest_NQR_line_MHz": 3.3}, "Cu4": {"Vzz_1e21_V_per_m2": 1.23, "asymmetry": 0.65, "Vzz_axis": "at 81° to its shortest bond (to Cu)", "isotope": "63Cu", "quadrupole_coupling_size_MHz": 6.57, "highest_NQR_line_MHz": 3.5}, "Cu5": {"Vzz_1e21_V_per_m2": -2.26, "asymmetry": 0.38, "Vzz_axis": "at 57° to its shortest bond (to P)", "isotope": "63Cu", "quadrupole_coupling_size_MHz": 12.0, "highest_NQR_line_MHz": 6.17}, "Cu6": {"Vzz_1e21_V_per_m2": 1.71, "asymmetry": 0.7, "Vzz_axis": "at 71° to its shortest bond (to P)", "isotope": "63Cu", "quadrupole_coupling_size_MHz": 9.12, "highest_NQR_line_MHz": 4.92}, "Cu7": {"Vzz_1e21_V_per_m2": -2.23, "asymmetry": 0.65, "Vzz_axis": "towards a neighbouring Cu", "isotope": "63Cu", "quadrupole_coupling_size_MHz": 11.8, "highest_NQR_line_MHz": 6.33}, "P": {"Vzz_1e21_V_per_m2": 2.3, "asymmetry": 0.53}}}, "ground_state": {"method": "r²SCAN", "program": "dft", "energy_above_hull_meV_per_atom": 66, "magnetic_order": "none"}, "notes_on_the_results": {"notes": ["By Löwdin's projections, Cu1's d orbitals hold 9.74 electrons, and dxy + dx²−y² − (dxz + dyz)/2 − dz² is +0.10, with z along the axis of Vzz; Cu5's d orbitals hold 9.78 electrons, and dxy + dx²−y² − (dxz + dyz)/2 − dz² is +0.01, with z along the axis of Vzz; Cu7's d orbitals hold 9.77 electrons, and dxy + dx²−y² − (dxz + dyz)/2 − dz² is 0.00, with z along the axis of Vzz. These counts move charge from anions to cations, so they compare only between sites with like neighbours, and to about 0.03 electron. A positive imbalance makes Vzz more positive, but uneven p orbitals, which aren't counted, often outweigh it.", "At P, a coarser mesh of k-points may change the gradient by up to a quarter, or by 0.04 × 10²¹ V/m² where it is small.", "Where the asymmetry is near 1, Vzz's sign and axis say little."]}, "run_times": {"this_property": ["r²SCAN single point with electric field gradients, 2 runs (15 atoms): 39 s (528 k-points) and 2.8 min (1,134 k-points) on 16 vCPUs (Intel Xeon).", "r²SCAN single point (15 atoms, 528 k-points): 96 s on 16 vCPUs (Intel Xeon).", "Together these used 80 vCPU-minutes."]}}